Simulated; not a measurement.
{"film": "amorphous Nb₂O₅", "gas": "CH₃OH", "bond": "Nb–O", "reaction": "Nb–O + CH₃OH → Nb–OCH₃ + H–O", "method": "Plane-wave PAW DFT in VASP 6.6.1, at Γ, in fixed periodic cells with one molecule and no spin. The learned potential PET-MAD, with D3(BJ), proposed paths from each bond's roomiest sides, chose the bonds that DFT repeats, and chose the optimiser's steps. r²SCAN+rVV10 converged every minimum and saddle on its own forces at 400 eV, and relaxed down both sides of each saddle. Vibrations, and the energies that an outcome or a doubt quotes, are also at those settings. The other energies are single points at those structures, at 600 eV and with harder PAW datasets for most non-metals, in r²SCAN+rVV10, r²SCAN, rev-vdW-DF2 and PBE0-D3(BJ), of which the last three may prefer other structures. The top and the products were also tried as a triplet and with opposed spins, in r²SCAN+rVV10.", "cells": "The film is modelled by 6 periodic cells, with no surface, which were chosen from 8 for a low energy and a wide gap. First the learned potential PET-MAD-S 1.6 quenched them from the melt at a median of about 60 K/ps, with springs to keep hot anions from pairing. r²SCAN, in an earlier build of our DFT code, then aged each by keeping whichever of over 100 local disturbances lowered it, and r²SCAN+rVV10 relaxed it to zero stress. This record uses 3 of them, with their atoms relaxed again in VASP.", "atoms_in_a_cell": {"Nb": 30, "O": 75}, "check_against_measurements": "These reactions missed our check against the literature, which is thin, and covers only H₂O and H₂ at Si–O, Ge–O, Si–Si and Si–N. With zero-point energies, r²SCAN+rVV10's lowest energies of reaction were 0.5 to 1.6 eV under four measured enthalpies, in silica, a sodium silicate and amorphous silicon, with one sign right. That mean error of 1.1 eV, or 530% of their size, misses both our first mark of 35% and the looser 0.3 eV that replaced it. Looking afterwards, we found each measured value between our lowest and typical ones, so these quickly made cells' most strained bonds are probably weaker than those that such measurements see. Only two of three measured orders were right, as H₂ came out harder to free from silicon than from its nitride. Two barriers met their mark of 25% on average, which says little: H₂'s release from silicon was 36% too high, and SiO₂'s typical barrier for H₂O matched a value that a model only extrapolates from the growth of cracks.", "known_errors": "In 14 such reactions of small molecules, all four functionals put the top too low against CCSD(T), by 0.16 to 0.23 eV on average (12 to 18%). So their agreement doesn't bound the error, and a rate may be 10³ to 10⁴ times too high at 25 °C, though tunnelling would raise the true one. Their energies of reaction were 0.03 to 0.05 eV off (4 to 8%). At 26 bonds in films, none of them a sulphide or selenide, our second DFT code agreed in r²SCAN+rVV10 to about 0.01 eV (1 to 2%). So did a 2×2×2 mesh, but for In₂O₃ and silicon's Si–Si, where it was 0.05 to 0.08 eV higher (3 to 13%). The search can miss the molecule's lowest pose near a bond, which leaves a barrier too low. The rest is by the learned potential. In a cell twice as wide, tops moved by 0.05 eV on average (3%) and products by 0.08 eV (13%), mostly down. The choice of random bonds leaves a typical value unsure by about 0.2 eV (11% of a top, and 27% of an energy of reaction), and a lowest value depends on these cells' few most strained bonds. The search is less sure in a film with a metal. In three of six such cases, twice the effort found a top or products 0.3 to 0.4 eV lower (about half the lowest values' mean size). It moved medians by up to 0.4 eV (45% of their mean size) for H₂O, and by up to 1.9 eV (160%) for HBr in Al₂O₃, so a large molecule's typical values in a dense film mean little.", "definitions": "The molecule H–Y splits across one of the film's bonds M–X, to give M–Y and X–H. Here M is Nb, X is O, and Y is the molecule's O. At a metal, Y usually ends among several cations, of which M is only one and needn't be the nearest, so a film's different bonds can give much the same products. Energies over the free gas include the strain of making room in a cell of fixed volume, which a surface would spare, and which can outweigh the bonds' own energies in a dense film or for a large molecule. The molecule reacts alone, inside the film. A second molecule, a surface, a charge or a radical can lower the barrier greatly. Other reactions, as where H goes to an atom that isn't bonded to M, weren't searched, and may be easier or end lower. These products too may lie lower once they have moved further apart. The top is the path's highest saddle, and the barrier counts from the lowest minimum found before it, which is usually the intact molecule near the bond or bound to M. Its way through the film to that minimum isn't included, and may be the slower step. The potential also proposed other forms of the molecule and of the products near the path's two ends, and the ways between those and the path weren't followed. The energy of reaction is that of the products' lowest form found. Where the film relaxed lower once the gas was taken away, energies count from that. Rates are for one bond, by harmonic transition-state theory, with no tunnelling or back reaction. Only the molecule, M, X and X's own H vibrate, none more softly than 60 cm⁻¹. A prefactor goes with the barrier as given, and so holds the zero-point term. The rate at 1 bar is the rate once there times the chance that a molecule is there, in equilibrium with an ideal gas, and free energies have each gas at 1 bar. The film needn't last at these temperatures.", "search": "The cells have 515 such bonds. The potential searched 24 at random, and 24 more whose tops or products were their cell's lowest in a quicker look at the rest. At the random ones it found a saddle at 20, the molecule splitting at another bond first at 2, the molecule falling apart once it was put there at 1 and products that didn't last at 1. Those counts aren't DFT's. At each bond with a barrier the potential then tried eight more poses of the intact molecule, and any in which the film had moved far or settled was passed over. DFT relaxed the lowest if it looked likely to add at least 0.08 eV and a tenth to the barrier, beyond any lasting change of the film at the path's start. ", "summary_eV": {"the lowest top over the free gas": {"r²SCAN+rVV10": -0.52, "r²SCAN": 0.0, "rev-vdW-DF2": -0.28, "PBE0-D3(BJ)": -0.38}, "the barrier at the bond with the lowest top": {"r²SCAN+rVV10": 0.28, "r²SCAN": 0.28, "rev-vdW-DF2": 0.29, "PBE0-D3(BJ)": 0.22}, "the lowest energy of reaction": {"r²SCAN+rVV10": -0.85, "r²SCAN": -0.35, "rev-vdW-DF2": -0.73, "PBE0-D3(BJ)": -0.56, "note": "M and X stay bonded."}, "a typical top over the free gas": {"r²SCAN+rVV10": 0.99, "r²SCAN": 1.52, "rev-vdW-DF2": 1.18, "PBE0-D3(BJ)": 1.27, "note": "It's over 3 bonds. M and X stay bonded at 3 of them. A doubt at one of them: With the gas taken from the path's start, the film relaxes to a form 0.46 eV over its first, so energies over the bare film may be too high by as much, and the barrier off by as much. "}, "a typical barrier": {"note": "None is given at a metal, where it would mostly measure dragging a bound molecule from another cation to a crowded bond."}, "a typical energy of reaction": {"r²SCAN+rVV10": 0.18, "r²SCAN": 0.71, "rev-vdW-DF2": 0.4, "PBE0-D3(BJ)": 0.46, "note": "It's over 3 bonds. M and X stay bonded at 3 of them. A doubt at one of them: With the gas taken from the path's start, the film relaxes to a form 0.46 eV over its first, so energies over the bare film may be too high by as much, and the barrier off by as much. "}}, "methods_agree_on": {"the sign of the lowest energy of reaction": true, "the sign of a typical energy of reaction": true, "the order of the bonds' tops": true, "the order of their energies of reaction": false}, "bonds": [{"cell": 1, "atoms_M_and_X": [18, 33], "chosen_for": "being typical", "outcome": "The path has one saddle. The barrier counts from another minimum of the molecule's, which lies 0.43 eV under the path's start. The molecule rests on another atom than M, and the barrier includes its move from there, where it may split more easily. M and X stay bonded in the products.", "over_the_free_gas_and_the_bare_film_eV": {"before the top": {"r²SCAN+rVV10": -0.62, "r²SCAN": -0.07, "rev-vdW-DF2": -0.4, "PBE0-D3(BJ)": -0.26}, "top": {"r²SCAN+rVV10": 0.73, "r²SCAN": 1.29, "rev-vdW-DF2": 0.9, "PBE0-D3(BJ)": 1.11}, "products": {"r²SCAN+rVV10": 0.04, "r²SCAN": 0.6, "rev-vdW-DF2": 0.26, "PBE0-D3(BJ)": 0.36}}, "barrier_eV": {"r²SCAN+rVV10": 1.34, "r²SCAN": 1.36, "rev-vdW-DF2": 1.31, "PBE0-D3(BJ)": 1.37}, "r²SCAN+rVV10": {"zero-point_energies_to_add_eV": {"before the top": 0.11, "top": 0.01, "products": 0.11}, "top's_imaginary_wavenumber_with_the_rest_of_the_film_held_per_cm": 1016, "bare_film": {"M's_neighbours_Å": "O 1.89, O 1.98, O 2.03, O 2.05, O 2.10, O 2.12, O 2.25", "X's_neighbours_Å": "Nb 1.85, Nb 2.05", "angles_at_X_from_M_degrees": [110], "distances_Å": {"M–X": 2.05}, "Bader_charges": {"M": 2.85, "X": -1.05}, "gap_at_Γ_eV": {"r²SCAN+rVV10": 3.07, "PBE0-D3(BJ)": 4.86}}, "before the top": {"distances_Å": {"M–X": 2.05, "M–Y": 4.86, "Y–H": 0.98, "X–H": 4.87}, "Bader_charges": {"M": 2.84, "X": -1.05, "Y": -1.18, "H": 0.65}, "Y's_neighbours_Å": "H 0.98, C 1.46, Nb 2.43, Nb 2.56", "other_bonds_changed": {"made": {"Nb–O": 2, "Nb–O(Y)": 1}}, "gap_at_Γ_eV": {"r²SCAN+rVV10": 3.08, "PBE0-D3(BJ)": 4.87}}, "top": {"distances_Å": {"M–X": 2.09, "M–Y": 2.57, "Y–H": 1.26, "X–H": 1.21}, "Bader_charges": {"M": 2.83, "X": -1.17, "Y": -1.18, "H": 0.62}, "other_bonds_changed": {"made": {"Nb–O": 2, "Nb–O(Y)": 1}, "parted": {"Nb–O": 2}}, "gap_at_Γ_eV": {"r²SCAN+rVV10": 3.03, "PBE0-D3(BJ)": 4.8}}, "products": {"distances_Å": {"M–X": 2.13, "M–Y": 2.36, "Y–H": 2.75, "X–H": 0.99}, "Bader_charges": {"M": 2.86, "X": -1.25, "Y": -1.14, "H": 0.68}, "Y's_neighbours_Å": "C 1.44, Nb 2.05, Nb 2.36", "other_bonds_changed": {"made": {"Nb–O": 2, "Nb–O(Y)": 1}, "parted": {"Nb–O": 2}}, "gap_at_Γ_eV": {"r²SCAN+rVV10": 2.77, "PBE0-D3(BJ)": 4.54}}, "atoms_about_M_at_the_top_Å": "Nb(M) 0.00 0.00 0.00; O 1.24 1.39 0.09; O -1.71 -0.54 -0.87; O 0.70 -1.87 0.07; O(X) -1.21 0.88 1.45; O 0.71 -0.70 -1.96; O 0.65 -0.48 2.08; H(H) -1.59 -0.27 1.55; O -0.94 1.62 -1.26; O(Y) -1.46 -1.52 1.46; Nb -0.05 1.06 3.09; Nb 0.37 -2.56 2.04; H -2.07 -2.56 -0.21; C -2.45 -2.31 0.77; H -3.37 -1.74 0.66; O -3.85 0.56 1.88; O -0.36 2.95 3.16; H -2.61 -3.21 1.36; O -1.66 0.21 4.02; O -1.02 -3.83 2.76; O -3.44 -2.04 3.16; Nb -3.64 -0.25 3.68", "rates": {"25 °C": {"log10_prefactor_per_s": 14.0, "log10_rate_once_there_per_s": -8.7, "log10_rate_at_1_bar_per_s": -9.6, "its_range_over_the_methods": [-19.1, -9.6], "free_energy_of_reaction_eV": 0.73}, "400 °C": {"log10_prefactor_per_s": 13.0, "log10_rate_once_there_per_s": 2.9, "log10_rate_at_1_bar_per_s": -2.8, "its_range_over_the_methods": [-7.0, -2.8], "free_energy_of_reaction_eV": 1.51}, "900 °C": {"log10_prefactor_per_s": 12.7, "log10_rate_once_there_per_s": 6.9, "log10_rate_at_1_bar_per_s": -0.2, "its_range_over_the_methods": [-2.7, -0.2], "free_energy_of_reaction_eV": 2.5}}}}, {"cell": 2, "atoms_M_and_X": [16, 77], "chosen_for": "a low top", "outcome": "The path has one saddle. The barrier counts from another minimum of the molecule's, which lies 0.17 eV under the path's start. With the rest of the film held, the reacting atoms have no unstable vibration at the top, so their softest stands in for it, and any rate is rougher. In the settled film from which these energies count, M and X have parted with no gas.", "over_the_free_gas_and_the_bare_film_eV": {"before the top": {"r²SCAN+rVV10": -0.8, "r²SCAN": -0.27, "rev-vdW-DF2": -0.57, "PBE0-D3(BJ)": -0.61}, "top": {"r²SCAN+rVV10": -0.52, "r²SCAN": 0.0, "rev-vdW-DF2": -0.28, "PBE0-D3(BJ)": -0.38}, "products": {"r²SCAN+rVV10": -0.72, "r²SCAN": -0.18, "rev-vdW-DF2": -0.51, "PBE0-D3(BJ)": -0.44}}, "barrier_eV": {"r²SCAN+rVV10": 0.28, "r²SCAN": 0.28, "rev-vdW-DF2": 0.29, "PBE0-D3(BJ)": 0.22}, "r²SCAN+rVV10": {"zero-point_energies_to_add_eV": {"before the top": 0.08, "top": 0.0, "products": 0.09}, "film_relaxed_lower_by_eV": 0.66, "bare_film": {"M's_neighbours_Å": "O 1.82, O 1.83, O 1.97, O 1.97, O 2.10", "X's_neighbours_Å": "Nb 1.90, Nb 1.96", "angles_at_X_from_M_degrees": [113, 134], "distances_Å": {"M–X": 3.39}, "Bader_charges": {"M": 2.77, "X": -1.09}, "gap_at_Γ_eV": {"r²SCAN+rVV10": 3.23, "PBE0-D3(BJ)": 5.04}}, "before the top": {"distances_Å": {"M–X": 3.36, "M–Y": 2.27, "Y–H": 1.06, "X–H": 2.62}, "Bader_charges": {"M": 2.78, "X": -1.09, "Y": -1.25, "H": 0.67}, "Y's_neighbours_Å": "H 1.06, C 1.44, Nb 2.27, Nb 2.51", "other_bonds_changed": {"made": {"Nb–O": 4, "Nb–O(Y)": 1, "Nb(M)–O": 1}, "parted": {"Nb–O": 2}}, "gap_at_Γ_eV": {"r²SCAN+rVV10": 3.12, "PBE0-D3(BJ)": 4.94}}, "top": {"distances_Å": {"M–X": 3.37, "M–Y": 2.06, "Y–H": 1.3, "X–H": 1.12}, "Bader_charges": {"M": 2.8, "X": -1.23, "Y": -1.19, "H": 0.65}, "other_bonds_changed": {"made": {"Nb–O": 4, "Nb(M)–O": 1}, "parted": {"Nb–O": 2}}, "gap_at_Γ_eV": {"r²SCAN+rVV10": 2.93, "PBE0-D3(BJ)": 4.75}}, "products": {"distances_Å": {"M–X": 3.49, "M–Y": 2.07, "Y–H": 2.99, "X–H": 0.98}, "Bader_charges": {"M": 2.78, "X": -1.25, "Y": -1.22, "H": 0.65}, "Y's_neighbours_Å": "C 1.41, Nb 2.07, Nb 2.25", "other_bonds_changed": {"made": {"Nb–O": 4, "Nb–O(Y)": 1, "Nb(M)–O": 1}, "parted": {"Nb–O": 2}}, "gap_at_Γ_eV": {"r²SCAN+rVV10": 2.85, "PBE0-D3(BJ)": 4.66}}, "atoms_about_M_at_the_top_Å": "Nb(M) 0.00 0.00 0.00; O 0.98 -1.25 -0.93; O 0.98 1.38 0.83; O -1.17 -0.47 1.56; O -1.83 0.40 -0.86; O(Y) 0.45 1.24 -1.58; O 1.02 -1.26 1.44; H(H) 1.74 1.13 -1.50; C 0.15 0.92 -2.93; H 0.44 -0.11 -3.14; O -1.10 2.97 0.08; O 3.22 -0.31 0.79; O(X) 2.82 0.87 -1.62; H -0.92 1.03 -3.14; H 0.65 1.65 -3.57; O 1.48 3.57 -1.04; O 3.53 -1.79 -1.37; Nb 4.50 0.32 -0.54; Nb 3.43 1.21 -3.49; O 2.64 2.87 -3.34; O 4.91 2.04 -0.26; O 5.01 0.51 -2.50", "rates": {"25 °C": {"log10_prefactor_per_s": 13.9, "log10_rate_once_there_per_s": 9.2, "log10_rate_at_1_bar_per_s": 9.2, "its_range_over_the_methods": [3.0, 9.4], "free_energy_of_reaction_eV": -0.07}, "400 °C": {"log10_prefactor_per_s": 13.4, "log10_rate_once_there_per_s": 11.3, "log10_rate_at_1_bar_per_s": 6.8, "its_range_over_the_methods": [2.9, 6.8], "free_energy_of_reaction_eV": 0.66}, "900 °C": {"log10_prefactor_per_s": 13.3, "log10_rate_once_there_per_s": 12.1, "log10_rate_at_1_bar_per_s": 5.4, "its_range_over_the_methods": [3.1, 5.4], "free_energy_of_reaction_eV": 1.59}}}}, {"cell": 2, "atoms_M_and_X": [17, 34], "chosen_for": "a low top", "outcome": "The path has one saddle. M and X stay bonded in the products.", "over_the_free_gas_and_the_bare_film_eV": {"before the top": {"r²SCAN+rVV10": -0.96, "r²SCAN": -0.45, "rev-vdW-DF2": -0.68, "PBE0-D3(BJ)": -0.81}, "top": {"r²SCAN+rVV10": 0.1, "r²SCAN": 0.61, "rev-vdW-DF2": 0.36, "PBE0-D3(BJ)": 0.22}, "products": {"r²SCAN+rVV10": -0.22, "r²SCAN": 0.29, "rev-vdW-DF2": 0.09, "PBE0-D3(BJ)": -0.13}}, "barrier_eV": {"r²SCAN+rVV10": 1.07, "r²SCAN": 1.06, "rev-vdW-DF2": 1.04, "PBE0-D3(BJ)": 1.03}, "r²SCAN+rVV10": {"zero-point_energies_to_add_eV": {"before the top": 0.12, "top": -0.01, "products": 0.08}, "top's_imaginary_wavenumber_with_the_rest_of_the_film_held_per_cm": 464, "bare_film": {"M's_neighbours_Å": "O 1.78, O 1.93, O 2.00, O 2.05, O 2.13, O 2.29", "X's_neighbours_Å": "Nb 1.83, Nb 2.05", "angles_at_X_from_M_degrees": [135], "distances_Å": {"M–X": 2.05}, "Bader_charges": {"M": 2.85, "X": -1.08}, "gap_at_Γ_eV": {"r²SCAN+rVV10": 3.1, "PBE0-D3(BJ)": 4.87}}, "before the top": {"distances_Å": {"M–X": 2.07, "M–Y": 2.27, "Y–H": 0.98, "X–H": 2.77}, "Bader_charges": {"M": 2.88, "X": -1.08, "Y": -1.22, "H": 0.68}, "Y's_neighbours_Å": "H 0.98, C 1.45, Nb 2.27", "gap_at_Γ_eV": {"r²SCAN+rVV10": 3.1, "PBE0-D3(BJ)": 4.87}}, "top": {"distances_Å": {"M–X": 2.32, "M–Y": 2.08, "Y–H": 1.36, "X–H": 1.09}, "Bader_charges": {"M": 2.86, "X": -1.2, "Y": -1.15, "H": 0.65}, "gap_at_Γ_eV": {"r²SCAN+rVV10": 3.04, "PBE0-D3(BJ)": 4.82}}, "products": {"distances_Å": {"M–X": 2.25, "M–Y": 1.95, "Y–H": 2.23, "X–H": 0.97}, "Bader_charges": {"M": 2.89, "X": -1.23, "Y": -1.12, "H": 0.64}, "Y's_neighbours_Å": "C 1.42, Nb 1.95", "gap_at_Γ_eV": {"r²SCAN+rVV10": 2.8, "PBE0-D3(BJ)": 4.58}}, "atoms_about_M_at_the_top_Å": "Nb(M) 0.00 0.00 0.00; O 1.37 -0.19 -1.22; O -1.47 -0.39 -1.08; O(Y) 0.81 -0.47 1.86; O 1.07 1.76 0.42; O -0.09 -2.10 0.21; H(H) -0.52 -0.52 2.14; O -1.24 1.93 -0.05; O(X) -1.49 -0.16 1.77; H 0.82 1.45 2.65; C 1.22 0.47 2.86; H 2.30 0.52 2.92; Nb -3.34 -0.36 2.02; H 0.84 0.14 3.83; O -3.83 -0.96 0.26; O -3.57 1.50 1.30; O -3.04 -2.21 2.64; O 0.66 -2.13 4.05", "rates": {"25 °C": {"log10_prefactor_per_s": 14.7, "log10_rate_once_there_per_s": -3.3, "log10_rate_at_1_bar_per_s": -3.3, "its_range_over_the_methods": [-7.1, -2.7], "free_energy_of_reaction_eV": 0.41}, "400 °C": {"log10_prefactor_per_s": 13.7, "log10_rate_once_there_per_s": 5.7, "log10_rate_at_1_bar_per_s": 2.4, "its_range_over_the_methods": [-1.4, 2.4], "free_energy_of_reaction_eV": 1.11}, "900 °C": {"log10_prefactor_per_s": 13.3, "log10_rate_once_there_per_s": 8.8, "log10_rate_at_1_bar_per_s": 3.0, "its_range_over_the_methods": [0.8, 3.0], "free_energy_of_reaction_eV": 1.98}}}}, {"cell": 2, "atoms_M_and_X": [29, 48], "chosen_for": "being typical", "outcome": "The path has one saddle. The barrier counts from another minimum of the molecule's, which lies 0.58 eV under the path's start. The molecule rests on another atom than M, and the barrier includes its move from there, where it may split more easily. M and X stay bonded in the products.", "over_the_free_gas_and_the_bare_film_eV": {"before the top": {"r²SCAN+rVV10": -0.08, "r²SCAN": 0.44, "rev-vdW-DF2": 0.17, "PBE0-D3(BJ)": 0.14}, "top": {"r²SCAN+rVV10": 1.69, "r²SCAN": 2.2, "rev-vdW-DF2": 1.93, "PBE0-D3(BJ)": 1.81}, "products": {"r²SCAN+rVV10": 0.71, "r²SCAN": 1.22, "rev-vdW-DF2": 0.96, "PBE0-D3(BJ)": 0.85}}, "barrier_eV": {"r²SCAN+rVV10": 1.77, "r²SCAN": 1.77, "rev-vdW-DF2": 1.76, "PBE0-D3(BJ)": 1.67}, "r²SCAN+rVV10": {"zero-point_energies_to_add_eV": {"before the top": 0.13, "top": 0.08, "products": 0.12}, "top's_imaginary_wavenumber_with_the_rest_of_the_film_held_per_cm": 227, "bare_film": {"M's_neighbours_Å": "O 1.88, O 1.91, O 1.94, O 1.97, O 2.09, O 2.15", "X's_neighbours_Å": "Nb 1.90, Nb 2.15, Nb 2.27", "angles_at_X_from_M_degrees": [118, 131], "distances_Å": {"M–X": 2.15}, "Bader_charges": {"M": 2.88, "X": -1.2}, "gap_at_Γ_eV": {"r²SCAN+rVV10": 3.1, "PBE0-D3(BJ)": 4.87}}, "before the top": {"distances_Å": {"M–X": 2.17, "M–Y": 4.52, "Y–H": 1.0, "X–H": 3.27}, "Bader_charges": {"M": 2.88, "X": -1.21, "Y": -1.23, "H": 0.68}, "Y's_neighbours_Å": "H 1.00, C 1.47, Nb 2.32, Nb 2.40", "other_bonds_changed": {"made": {"Nb–O(Y)": 2}}, "gap_at_Γ_eV": {"r²SCAN+rVV10": 3.11, "PBE0-D3(BJ)": 4.88}}, "top": {"distances_Å": {"M–X": 2.42, "M–Y": 1.99, "Y–H": 1.64, "X–H": 0.99}, "Bader_charges": {"M": 2.85, "X": -1.3, "Y": -1.16, "H": 0.66}, "other_bonds_changed": {"made": {"Nb–O": 2}}, "gap_at_Γ_eV": {"r²SCAN+rVV10": 2.74, "PBE0-D3(BJ)": 4.54}}, "products": {"distances_Å": {"M–X": 2.36, "M–Y": 2.12, "Y–H": 2.32, "X–H": 0.98}, "Bader_charges": {"M": 2.85, "X": -1.31, "Y": -1.2, "H": 0.65}, "Y's_neighbours_Å": "C 1.42, Nb 2.12, Nb 2.22", "other_bonds_changed": {"made": {"Nb–O(Y)": 1, "Nb–O": 2}}, "gap_at_Γ_eV": {"r²SCAN+rVV10": 2.98, "PBE0-D3(BJ)": 4.77}}, "atoms_about_M_at_the_top_Å": "Nb(M) 0.00 0.00 0.00; O 0.41 -1.79 -0.08; O 0.77 0.43 -1.71; O(Y) -1.78 0.51 0.74; O 0.13 -0.10 2.06; O 1.89 0.77 0.42; O -1.41 -0.76 -1.43; H(H) -1.16 1.99 0.42; O(X) -0.37 2.39 -0.02; C -2.87 1.28 0.29; H -2.84 1.45 -0.79; H -2.85 2.26 0.78; O -0.20 2.56 2.78; O 1.10 2.88 -2.40; H -3.80 0.78 0.54; O 2.02 3.14 1.40; Nb 0.20 3.73 1.39; Nb -0.63 3.55 -2.01; O -3.53 -1.03 2.17; O -2.38 3.87 -1.22; O 0.30 4.66 -0.56", "rates": {"25 °C": {"log10_prefactor_per_s": 13.5, "log10_rate_once_there_per_s": -16.5, "log10_rate_at_1_bar_per_s": -27.0, "its_range_over_the_methods": [-35.7, -27.0], "free_energy_of_reaction_eV": 1.41}, "400 °C": {"log10_prefactor_per_s": 13.2, "log10_rate_once_there_per_s": -0.1, "log10_rate_at_1_bar_per_s": -10.4, "its_range_over_the_methods": [-14.2, -10.4], "free_energy_of_reaction_eV": 2.17}, "900 °C": {"log10_prefactor_per_s": 13.1, "log10_rate_once_there_per_s": 5.5, "log10_rate_at_1_bar_per_s": -4.6, "its_range_over_the_methods": [-6.8, -4.6], "free_energy_of_reaction_eV": 3.15}}}}, {"cell": 3, "atoms_M_and_X": [13, 50], "chosen_for": "being typical", "outcome": "The path has one saddle. The molecule rests on another atom than M, and the barrier includes its move from there, where it may split more easily. M and X stay bonded in the products.", "over_the_free_gas_and_the_bare_film_eV": {"before the top": {"r²SCAN+rVV10": -0.41, "r²SCAN": 0.1, "rev-vdW-DF2": -0.29, "PBE0-D3(BJ)": -0.06}, "top": {"r²SCAN+rVV10": 0.55, "r²SCAN": 1.06, "rev-vdW-DF2": 0.69, "PBE0-D3(BJ)": 0.89}, "products": {"r²SCAN+rVV10": -0.2, "r²SCAN": 0.32, "rev-vdW-DF2": -0.02, "PBE0-D3(BJ)": 0.15}}, "barrier_eV": {"r²SCAN+rVV10": 0.96, "r²SCAN": 0.97, "rev-vdW-DF2": 0.98, "PBE0-D3(BJ)": 0.94}, "r²SCAN+rVV10": {"zero-point_energies_to_add_eV": {"before the top": 0.11, "top": -0.05, "products": 0.07}, "top's_imaginary_wavenumber_with_the_rest_of_the_film_held_per_cm": 1004, "bare_film": {"M's_neighbours_Å": "O 1.83, O 1.89, O 1.91, O 1.97, O 2.01", "X's_neighbours_Å": "Nb 1.83, Nb 2.00", "angles_at_X_from_M_degrees": [136], "distances_Å": {"M–X": 1.83}, "Bader_charges": {"M": 2.83, "X": -1.1}, "gap_at_Γ_eV": {"r²SCAN+rVV10": 3.3, "PBE0-D3(BJ)": 5.09}}, "before the top": {"distances_Å": {"M–X": 1.83, "M–Y": 4.2, "Y–H": 0.99, "X–H": 3.62}, "Bader_charges": {"M": 2.83, "X": -1.12, "Y": -1.2, "H": 0.64}, "Y's_neighbours_Å": "H 0.99, C 1.47, Nb 2.42, Nb 2.51", "other_bonds_changed": {"made": {"Nb–O(Y)": 2, "Nb–O": 1}, "parted": {"Nb–O": 1}}, "gap_at_Γ_eV": {"r²SCAN+rVV10": 3.2, "PBE0-D3(BJ)": 4.99}}, "top": {"distances_Å": {"M–X": 1.93, "M–Y": 2.67, "Y–H": 1.22, "X–H": 1.24}, "Bader_charges": {"M": 2.8, "X": -1.21, "Y": -1.19, "H": 0.65}, "other_bonds_changed": {"made": {"Nb–O(Y)": 1, "Nb–O": 1}, "parted": {"Nb–O": 1}}, "gap_at_Γ_eV": {"r²SCAN+rVV10": 3.18, "PBE0-D3(BJ)": 4.98}}, "products": {"distances_Å": {"M–X": 2.04, "M–Y": 2.27, "Y–H": 2.48, "X–H": 0.99}, "Bader_charges": {"M": 2.84, "X": -1.28, "Y": -1.16, "H": 0.67}, "Y's_neighbours_Å": "C 1.44, Nb 2.07, Nb 2.27", "other_bonds_changed": {"made": {"Nb–O(Y)": 1, "Nb–C": 1, "Nb–O": 1}, "parted": {"Nb–O": 1}}, "gap_at_Γ_eV": {"r²SCAN+rVV10": 3.09, "PBE0-D3(BJ)": 4.92}}, "atoms_about_M_at_the_top_Å": "Nb(M) 0.00 0.00 0.00; O 0.80 0.23 1.66; O -1.24 1.34 0.40; O -1.31 -1.37 -0.07; O(X) 0.90 0.68 -1.57; O 1.20 -1.68 0.02; H(H) 0.03 0.18 -2.29; O(Y) -0.95 -0.53 -2.44; O 1.48 2.61 0.17; H -2.55 0.71 -1.92; Nb -1.43 -2.48 -1.66; C -2.30 -0.06 -2.65; Nb 2.18 2.40 -1.56; O -1.40 2.45 -2.63; O 1.51 -2.08 -2.92; H -3.01 -0.90 -2.54; O 1.13 3.19 -2.79; H -2.42 0.33 -3.66; O 3.53 1.34 -2.54; O 0.52 0.97 -4.53; O -1.58 -2.76 -3.61", "rates": {"25 °C": {"log10_prefactor_per_s": 15.5, "log10_rate_once_there_per_s": -0.7, "log10_rate_at_1_bar_per_s": -5.2, "its_range_over_the_methods": [-13.8, -5.2], "free_energy_of_reaction_eV": 0.44}, "400 °C": {"log10_prefactor_per_s": 14.1, "log10_rate_once_there_per_s": 6.9, "log10_rate_at_1_bar_per_s": -0.5, "its_range_over_the_methods": [-4.3, -0.5], "free_energy_of_reaction_eV": 1.17}, "900 °C": {"log10_prefactor_per_s": 13.7, "log10_rate_once_there_per_s": 9.6, "log10_rate_at_1_bar_per_s": 1.4, "its_range_over_the_methods": [-0.8, 1.4], "free_energy_of_reaction_eV": 2.1}}}, "doubts": ["Some of these results are doubtful; see the notes after them."], "notes_on_the_results": {"doubts": ["With the gas taken from the path's start, the film relaxes to a form 0.46 eV over its first, so energies over the bare film may be too high by as much, and the barrier off by as much."]}}, {"cell": 3, "atoms_M_and_X": [14, 72], "chosen_for": "low products", "outcome": "The path has one saddle. The barrier counts from another minimum of the molecule's, which lies 0.14 eV under the path's start. The molecule rests on another atom than M, and the barrier includes its move from there, where it may split more easily. The products' lowest form is 0.19 eV under the path's own end. M and X stay bonded in the products.", "over_the_free_gas_and_the_bare_film_eV": {"before the top": {"r²SCAN+rVV10": -0.71, "r²SCAN": -0.23, "rev-vdW-DF2": -0.49, "PBE0-D3(BJ)": -0.63}, "top": {"r²SCAN+rVV10": 0.37, "r²SCAN": 0.87, "rev-vdW-DF2": 0.44, "PBE0-D3(BJ)": 0.7}, "products": {"r²SCAN+rVV10": -0.85, "r²SCAN": -0.35, "rev-vdW-DF2": -0.73, "PBE0-D3(BJ)": -0.56}}, "barrier_eV": {"r²SCAN+rVV10": 1.08, "r²SCAN": 1.1, "rev-vdW-DF2": 0.93, "PBE0-D3(BJ)": 1.33}, "r²SCAN+rVV10": {"zero-point_energies_to_add_eV": {"before the top": 0.12, "top": -0.03, "products": 0.1}, "top's_imaginary_wavenumber_with_the_rest_of_the_film_held_per_cm": 1154, "bare_film": {"M's_neighbours_Å": "O 1.80, O 1.87, O 1.92, O 1.92, O 2.09", "X's_neighbours_Å": "Nb 1.80, Nb 2.03", "angles_at_X_from_M_degrees": [142], "distances_Å": {"M–X": 1.8}, "Bader_charges": {"M": 2.84, "X": -1.09}, "gap_at_Γ_eV": {"r²SCAN+rVV10": 3.3, "PBE0-D3(BJ)": 5.09}}, "before the top": {"distances_Å": {"M–X": 1.81, "M–Y": 3.66, "Y–H": 0.98, "X–H": 2.62}, "Bader_charges": {"M": 2.84, "X": -1.1, "Y": -1.22, "H": 0.67}, "Y's_neighbours_Å": "H 0.98, C 1.45, Nb 2.21", "other_bonds_changed": {"made": {"Nb–O(Y)": 1}}, "gap_at_Γ_eV": {"r²SCAN+rVV10": 3.22, "PBE0-D3(BJ)": 5.04}}, "top": {"distances_Å": {"M–X": 2.01, "M–Y": 2.24, "Y–H": 1.23, "X–H": 1.23}, "Bader_charges": {"M": 2.85, "X": -1.21, "Y": -1.21, "H": 0.63}, "other_bonds_changed": {"made": {"Nb–O(Y)": 1}}, "gap_at_Γ_eV": {"r²SCAN+rVV10": 3.05, "PBE0-D3(BJ)": 4.85}}, "products": {"distances_Å": {"M–X": 2.12, "M–Y": 2.11, "Y–H": 3.14, "X–H": 0.97}, "Bader_charges": {"M": 2.87, "X": -1.25, "Y": -1.18, "H": 0.63}, "Y's_neighbours_Å": "C 1.42, Nb 2.06, Nb 2.11", "other_bonds_changed": {"made": {"Nb–O(Y)": 1}}, "gap_at_Γ_eV": {"r²SCAN+rVV10": 3.12, "PBE0-D3(BJ)": 4.9}}, "atoms_about_M_at_the_top_Å": "Nb(M) 0.00 0.00 0.00; O 0.55 -0.08 -1.79; O 1.07 -0.97 1.21; O 0.59 1.72 0.72; O(X) -1.73 0.39 0.95; O -1.10 -1.67 -0.43; H(H) -1.94 0.97 -0.12; O(Y) -1.38 1.32 -1.16; C -1.20 2.75 -1.15; H -0.18 2.98 -1.44; Nb -0.71 0.37 -3.26; H -1.36 3.11 -0.14; O -3.42 -0.05 -1.07; Nb -2.88 -0.73 2.22; O -3.45 -1.85 0.79; O -1.72 0.19 3.67; H -1.92 3.21 -1.83; O -2.15 1.33 -3.74; O -4.16 0.63 2.24", "rates": {"25 °C": {"log10_prefactor_per_s": 15.0, "log10_rate_once_there_per_s": -3.2, "log10_rate_at_1_bar_per_s": -3.3, "its_range_over_the_methods": [-11.2, -3.3], "free_energy_of_reaction_eV": -0.19}, "400 °C": {"log10_prefactor_per_s": 13.8, "log10_rate_once_there_per_s": 5.8, "log10_rate_at_1_bar_per_s": 0.6, "its_range_over_the_methods": [-3.2, 0.6], "free_energy_of_reaction_eV": 0.54}, "900 °C": {"log10_prefactor_per_s": 13.5, "log10_rate_once_there_per_s": 8.8, "log10_rate_at_1_bar_per_s": 1.9, "its_range_over_the_methods": [-0.3, 1.9], "free_energy_of_reaction_eV": 1.46}}}}], "run_times": ["r²SCAN+rVV10 relaxation of the film alone, in VASP, 3 runs (105 atoms): 1,381 to 1,860 s each on 16 vCPUs (AMD EPYC).", "a search for the reaction's paths with the learned potential PET-MAD and D3(BJ), 3 runs (111 atoms): 2,951 to 4,289 s each on 8 vCPUs (Intel Xeon).", "r²SCAN+rVV10 search for the saddle and its two sides, in VASP, with the learned potential PET-MAD choosing the steps, 6 runs (111 atoms): 2,834 to 14,556 s each on 16 vCPUs (AMD EPYC, Intel Xeon).", "r²SCAN+rVV10 relaxation of the products, in VASP, with the learned potential PET-MAD choosing the steps, 6 runs (111 atoms): 641 to 1,487 s each on 16 vCPUs (AMD EPYC, Intel Xeon).", "r²SCAN+rVV10 relaxation of the film once the gas is taken out, in VASP, with the learned potential PET-MAD choosing the steps, 8 runs (105 atoms): 502 to 2,088 s each on 16 vCPUs (AMD EPYC, Intel Xeon).", "a search for the molecule's other poses with the learned potential PET-MAD and D3(BJ), 6 runs (111 atoms): 91 to 149 s each on 4 vCPUs (AMD EPYC, Intel Xeon).", "single points in r²SCAN+rVV10, then rev-vdW-DF2, then r²SCAN, then PBE0-D3(BJ), in VASP, 23 runs (6 to 111 atoms): 226 to 6,632 s each on 16 vCPUs (AMD EPYC, Intel Xeon).", "r²SCAN+rVV10 vibrations of the reacting atoms, by finite differences, in VASP, 24 runs (105 to 111 atoms): 1,215 to 12,429 s each on 16 vCPUs (AMD EPYC, Intel Xeon).", "r²SCAN+rVV10 single points with no spin, opposed spins and as a triplet, in VASP, 12 runs (111 atoms): 1,396 to 4,196 s each on 16 vCPUs (AMD EPYC, Intel Xeon).", "r²SCAN+rVV10 relaxation of the intact molecule, in VASP, with the learned potential PET-MAD choosing the steps, 2 runs (111 atoms): 230 to 261 s each on 16 vCPUs (AMD EPYC).", "r²SCAN+rVV10 relaxation and vibrations of the free gas, in VASP (6 atoms): 964 s on 16 vCPUs (AMD EPYC)."]}